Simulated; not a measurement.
{"formula": "Zn2In", "space_group": "Fd-3m", "property": "Bader charges", "method": {"name": "r²SCAN, with Bader's analysis of the density", "program": "our DFT code", "known_error": "In our tests on over 100 crystals, our DFT code's and VASP's mean charges of an element differed by 0.01 e in the median, and by about 0.3 e at most, in perchlorates, where our DFT code's match a calculation with all the electrons."}, "notes": ["A Bader charge is not an oxidation state: in a salt it's usually smaller, and in an alloy it also counts how the atoms share the space.", "Our own script averages the atoms' charges, and gives any maximum of the density on a bond between two like atoms of a non-metal or metalloid to those atoms.", "Electrons between the atoms, as in an electride, count as an atom's unless the density has a maximum there."], "values": {"mean_charges_e": {"Zn": -0.06, "In": 0.13}, "mean_basin_volumes_Å3": {"Zn": 16.0, "In": 22.2}}, "structure": {"origin_choice": 2, "cell": {"a": 7.568}, "sites": [["Zn", "16c", 0, 0, 0], ["In", "8b", 0.375, 0.375, 0.375]], "relaxed_in": "r²SCAN", "starting_structure": "a calculated one from the Open Quantum Materials Database"}, "ground_state": {"method": "r²SCAN", "program": "our DFT code", "energy_above_hull_meV_per_atom": 104, "magnetic_order": "none"}, "notes_on_the_results": {"notes": ["The remaining notes are on the crystal's structure and ground state.", "Another structure of this formula, one from Alexandria in space group P6_3/mmc, lies 22 meV per atom below the crystal."]}, "run_times": {"this_property": ["Our DFT code, r²SCAN single point with Bader charges (6 atoms, 9×9×9 k-mesh): 12 s on 4 vCPUs (Intel Xeon)."]}}